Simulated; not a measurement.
{"formula": "YbPtSb", "space_group": "F-43m", "property": "phonon-limited electrical resistivity", "method": {"name": "An attempt at harmonic phonons and their coupling to each spin's electrons by linear response in PBEsol, without spin–orbit coupling, and then at the Boltzmann equation with the spins held as they came out, whose result our own script scales to the converged plasma energies", "program": "dft"}, "notes": ["These numbers are for spins that are held in order, which can itself make directions differ. If the real crystal orders only below 300 K, or not at all, then at 300 K its current isn't polarised, and any disordered moments may scatter more than the phonons do.", "It's in PBEsol since we don't run r²SCAN's linear response on magnets.", "The remaining notes are on the crystal's structure and ground state.", "r²SCAN binds trivalent Yb too weakly, by about 0.6 eV for each Yb atom beyond its usual error, and divalent YbCl₂ by 0.4, in our tests against measurement. It also puts Yb's filled 4f levels too high, which narrows the gap of a compound of divalent Yb or closes it.", "r²SCAN can give a metal moments that are too large, or that the real one lacks, and can choose the wrong order."], "caution": "Some of these results are doubtful; see the notes after them.", "values": {"resistivity_300K_microohm_cm": null}, "structure": {"cell": {"a": 6.568}, "sites": [["Yb", "4a", 0, 0, 0], ["Pt", "4c", 0.25, 0.25, 0.25], ["Sb", "4b", 0.5, 0.5, 0.5]], "relaxed_in": "r²SCAN", "starting_structure": "a calculated one from the Materials Project"}, "measured": ["The measured Néel temperature is about 0.34 K, by magnetic susceptibility and specific heat, on a single crystal (Matsubayashi et al., Journal of Physics: Conference Series, 2012)."], "ground_state": {"method": "r²SCAN", "program": "dft", "energy_above_hull_meV_per_atom": 5, "magnetic_order": "antiferromagnetic", "kind_of_order_is_decided_in_this_method": false}, "notes_on_the_results": {"notes": ["No value is given. PBEsol loses or turns 47% of its moments, so the response would be of another state than the ground state's. Either state may be the real one.", "Its moments change by 75% with the smearing and k-points of the linear response, so they are too fragile for it. The run's numbers follow all the same. They may be far off.", "The DFT code relaxed the crystal again in PBEsol, starting from the ground state's magnetic order, where its volume is 2.1% smaller. The moments within its atoms' spheres are 48% below the ground state's. Linear response gave its harmonic phonons and their coupling to each spin's electrons, on a mesh that stands for a supercell 13 Å wide.", "With the spins held as they came out, the Boltzmann equation gives a perfect crystal 41.8 μΩ cm from phonons at 300 K, as the inverse of its mean conductivity. Its principal values are 40.7, 40.7 and 44.3. The mean free path, weighted by the current, is 5.59 nm.", "Carriers, in PBEsol: those of each spin have a plasma energy of 1.84 eV and 1.25 states per eV per atom, with λ = 0.26 and λ_tr = 0.31. λ_tr counts each collision by how much it turns the current.", "The two spins conduct alike along every direction, so the current isn't polarised.", "By Drude's formula, the resistivity is scaled from the plasma energies on the Fermi surface's mesh to the converged ones. On half as many points along each axis of that mesh, it differs by up to 2%. For a spin that carries much of the current, the density of states on the mesh for the Fermi surface is 7% below the converged one, so λ is probably about as much too low. The phonons' own mesh wasn't refined. At q = (0.25, 0.75, 0.25) and q = (0.25, −0.25, 0.25) in the reciprocal axes of the cell that is given, where a distortion would double the magnetic cell, the phonons are merely interpolated, so an instability there could be missed.", "Magnons and disorder of the spins are left out. They add to the resistivity and mix the two spins' currents, the more so the nearer the ordering temperature is, which isn't calculated here. PBEsol treats the f electrons of Yb as ordinary band electrons, which is wrong where they are nearly localised. Semilocal functionals put Yb's filled 4f levels too high, which makes metals of some of its compounds that are really insulators, and this may be one. Spin–orbit coupling, which mixes the spins, is left out too, and may matter with Yb and Pt.", "The remaining notes are on the crystal's structure and ground state.", "The crystal lies 5 meV per atom above another structure of this formula, one built by analogy with a form of CaPtSb, in space group Pnma.", "The magnetic order is undecided, since the states that were compared may fill their orbitals differently."], "on_the_method": {"known_error": "It leaves out magnons and disorder of the spins, and in our tests it gave 0.24 to 0.79 times the measured resistivities of seven magnets that are ordered at 300 K, and Fe's current a polarisation of 21%, against 77% measured in a film (arXiv:2412.20531), but no crystal in those tests has f electrons among its bands. Those runs had passed the checks that this one failed."}}, "run_times": {"this_property": ["PBEsol single point, 2 runs (6 atoms, spin-polarised): 9 s (64 k-points) and 38 s (864 k-points) on 4 vCPUs (Intel Xeon).", "PBEsol relaxation (6 atoms, 256 k-points, spin-polarised, 4 steps): 26 s on 4 vCPUs (Intel Xeon).", "PBEsol DFPT electron–phonon coupling with its ground state and Boltzmann resistivity (6 atoms, 432 k-points, 16-point q-mesh, 8,192-point fine k- and q-mesh, spin-polarised): 48 min on 60 vCPUs (Intel Xeon).", "Together these used 49 vCPU-hours."]}}